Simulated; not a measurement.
{"formula": "Ba4PdCu3", "space_group": "Pmm2", "property": "Bader charges", "method": {"name": "r²SCAN, with Bader's analysis of the density", "program": "our DFT code", "known_error": "In our tests on over 100 crystals, our DFT code's and VASP's mean charges of an element differed by 0.01 e in the median, and by about 0.3 e at most, in perchlorates, where our DFT code's match a calculation with all the electrons."}, "notes": ["Sites are numbered by element in the order of the structure's list, and are given only where an element's atoms differ by 0.05 e or more.", "A Bader charge is not an oxidation state: in a salt it's usually smaller, and in an alloy it also counts how the atoms share the space.", "Our own script averages the atoms' charges, and gives any maximum of the density on a bond between two like atoms of a non-metal or metalloid to those atoms.", "Electrons between the atoms, as in an electride, count as an atom's unless the density has a maximum there."], "values": {"mean_charges_e": {"Ba": 1.04, "Pd": -1.32, "Cu": -0.95}, "charges_of_unlike_sites_e": {"Ba1": 1.03, "Ba2": 1.02, "Ba3": 1.04, "Ba4": 1.07, "Cu1": -0.87, "Cu2": -0.99, "Cu3": -0.98}, "mean_basin_volumes_Å3": {"Ba": 33.7, "Pd": 33.8, "Cu": 30.2}}, "structure": {"cell": {"a": 4.536, "b": 4.545, "c": 12.572}, "sites": [["Ba", "1a", 0, 0, 0], ["Ba", "1b", 0, 0.5, 0.2768], ["Ba", "1c", 0.5, 0, 0.5144], ["Ba", "1d", 0.5, 0.5, 0.7788], ["Pd", "1a", 0, 0, 0.7009], ["Cu", "1b", 0, 0.5, 0.5923], ["Cu", "1c", 0.5, 0, 0.1824], ["Cu", "1d", 0.5, 0.5, 0.0929]], "relaxed_in": "r²SCAN", "starting_structure": "a calculated one from the Alexandria database"}, "ground_state": {"method": "r²SCAN", "program": "our DFT code", "energy_above_hull_meV_per_atom": 54, "magnetic_order": "none"}, "run_times": {"this_property": ["Our DFT code, r²SCAN single point with Bader charges (8 atoms, 336 k-points): 82 s on 4 vCPUs (AMD EPYC)."]}}